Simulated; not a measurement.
{"formula": "Bi2Ru2O7", "space_group": "Fd-3m", "property": "surface energy and work function", "of": {"face": "(1 1 1)", "terminations": ["3 O, with O at 0.28 Å beneath it as cut", "3 O, with BiRu3 at 0.46 Å beneath it as cut"]}, "method": {"name": "r²SCAN on a slab", "program": "dft", "known_error": "In our r²SCAN tests on four faces of Fe and Ni, work functions were 0.25 to 1.0 eV too low, and Fe's mean surface energy matched measurement; other magnets' are untested."}, "notes": ["The slab was started in the crystal's magnetic order, and no other was tried at the face.", "The surface stress is rough: in our test on one face of a metal, it went from 0.8 to 1.9 N/m with the mesh and the thickness.", "The moments are sizes, for each element's outermost atoms, however deep those lie. Each is within a sphere whose radius is about 0.4 of its atom's shortest bond, so a change in that bond at the face changes the value by that alone.", "The cut breaks 8.7 Bi–O (2.24 to 2.55 Å) and 6.5 Ru–O (1.99 to 2.00 Å) bonds per nm², for the two new faces together.", "The slab's two sides differ, so its energy and stress are their means, and any pair of numbers is in the order of the terminations.", "The slab is bare and stoichiometric. A learned potential (PET-OMat) chose its cut and starting positions, from which r²SCAN relaxed it, with its middle held. A reconstruction may have been missed, and no other thickness was tried.", "The values leave out spin–orbit coupling.", "The remaining notes are on the crystal's structure and ground state.", "Without a U, r²SCAN can turn an insulating oxide or halide with moments into a metal.", "The magnetic orders were compared without spin–orbit coupling, which is strong on Ru, and can change which is lowest.", "r²SCAN can give a metal moments that are too large, or that the real one lacks, and can choose the wrong order."], "caution": "The crystal's structure or ground state is in some doubt; see the notes after the results.", "values": {"mean_surface_energy_J_per_m2": 0.94, "work_function_eV": [5.68, 3.64], "mean_tensile_surface_stress_averaged_over_directions_N_per_m": 1.2, "outer_atoms_move_out_from_slab_middle_A": [{"O": -0.11}, {"O": -0.13}], "moment_within_spheres_of_topmost_atoms_μB": [{"Ru": 1.27}, {"Ru": 0.79}], "their_moment_within_spheres_in_the_crystal_μB": [{"Ru": 0.97}, {"Ru": 0.97}]}, "structure": {"origin_choice": 2, "cell": {"a": 10.333}, "sites": [["Bi", "16c", 0, 0, 0], ["Ru", "16d", 0.5, 0.5, 0.5], ["O", "8a", 0.125, 0.125, 0.125], ["O", "48f", 0.4221, 0.125, 0.125]], "relaxed_in": "r²SCAN", "starting_structure": "a calculated one from the Materials Project", "slab": {"atoms": 44, "thickness_A": 11.9, "surface_cell": {"a": 7.31, "b": 7.31, "gamma": 120.0}}}, "ground_state": {"method": "r²SCAN", "program": "dft", "energy_above_hull_meV_per_atom": 8, "magnetic_order": "antiferromagnetic"}, "notes_on_the_results": {"notes": ["The remaining notes are on the crystal's structure and ground state.", "One compound that might be among its lowest competing phases, Bi₁₅Ru₁₆O₅₅ (from the Materials Project, space group Cm, with 172 atoms in its primitive cell), went uncalculated, so the energy above the hull may be too low.", "In its magnetic order, a distortion shifts atoms by up to 0.01 Å, which is averaged out in the structure that is given."]}, "run_times": {"this_property": ["The learned potential PET-OMat, first guess at the structure, which DFT may not use (22 atoms): 9 s on 4 vCPUs (AMD EPYC).", "The learned potential PET-OMat, screening and relaxations of candidate slabs, 4 runs: from 75 s (at most 96 atoms, 1 face) to 2.7 min (at most 96 atoms, 4 faces) on 16 vCPUs (AMD EPYC), summing to 7.4 min.", "r²SCAN relaxation in a fixed cell, 5 runs (spin-polarised, cell with vacuum): from 12 min (44 atoms, 25 k-points, 9 steps) to 2.7 h (66 atoms, 20 k-points, 26 steps) on 16 vCPUs (AMD EPYC), summing to 5.3 h.", "r²SCAN single point, 7 runs (spin-polarised): from 2.4 min (22 atoms, 704 k-points) to 43 min (66 atoms, 48 k-points, cell with vacuum) on 16 vCPUs, summing to 88 min.", "r²SCAN single point (66 atoms, 48 k-points, spin-polarised, cell with vacuum): 9.8 min on 32 vCPUs (Intel Xeon).", "r²SCAN single point with band energies (44 atoms, 64 k-points, bands at 20 k-points, spin-polarised, cell with vacuum): 79 min on 16 vCPUs (AMD EPYC).", "r²SCAN single point with band energies (66 atoms, 48 k-points, bands at 17 k-points, spin-polarised, cell with vacuum): 12 min on 32 vCPUs (AMD EPYC).", "Together these used 144 vCPU-hours.", "These runs were for 5 cuts of its faces together."]}}